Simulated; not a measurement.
{"material": "amorphous Hf₉₂Al₈ oxide", "family": "amorphous high-κ oxides", "design": {"base": "Hf", "second": "Al", "second_percent": 8, "third": null, "third_percent": 0, "fourth": null, "fourth_percent": 0, "nitrogen": 0}, "nominal_atomic_percent": {"Al": 2.7, "Hf": 31.08, "O": 66.22}, "method": "The learned potential PET-MAD-S 1.6 cooled 6 melts of about 100 atoms (starting temperature 4100 to 4500 K) at 91 to 99 K/ps, with its pressure corrected to DFT's, to 45% of their starting temperature, and then to 300 K in a few ps. r²SCAN+rVV10 then relaxed each glass's atoms and volume at 0 K. Springs kept the hot anions from pairing. So fast a quench leaves more disorder than a real glass has, and the composition may really crystallise or unmix. VASP then calculated the cells in r²SCAN+rVV10 at one k-point, without spin. A cell counts as relaxed if no force is over 0.15 eV/Å. A learned potential proposes how the ions follow a strain or a field, and directions in which it slides are pinned. That can leave one cell's modulus a fifth too high. The moduli are Voigt's averages, an upper bound. Neighbours are counted within 1.32 times the cation's usual distance to its three nearest anions, and their means are over the cations. The mean bond length averages each kind of bond's median. The formation energy is from the elements' crystals and molecules, whose runs had their own cutoff and k-meshes, with no correction. The electrons' responses are plain r²SCAN's. The spectrum is of independent electrons on a finer mesh, with the empty bands raised by HSE06's shift. Tauc's line is fitted where α is 30,000 to 200,000 per cm, and no gap is given where it ends well below the cells' lowest transitions. The index is at 633 nm, from ε∞ in a finite field, with that spectrum's dispersion.", "check_against_measurements": {"summary": "Against measurements on dense films and bulk glasses of oxides and oxynitrides, this method's mean error, and its root-mean-square error in a change, were: density 1% low and 5% (45 cases); Young's modulus 18% low and 21% (29 cases); index 1% high and 3% (34 cases); dielectric constant κ 3% low and 37% (76 cases); Tauc gap 13% low and 23% (31 cases, and 1 with no value). Over amorphous materials of all sorts, they were 1% high and 2% for 50 bond lengths, and 1% high and 13% for 53 coordination numbers. No formation energy or thermal conductivity was compared.", "properties": {"density": {"bar": "met", "least_change_taken_as_resolved": "12%"}, "Young's modulus": {"bar": "missed, with an error in a change of 21% (23% among films), against a bar of 11% and 64% for predicting no change", "least_change_taken_as_resolved": "26%"}, "refractive index": {"bar": "missed, with an error in a change of 4.1% among films, against a bar of 3.5% and 19% for predicting no change", "least_change_taken_as_resolved": "7%"}, "dielectric constant κ": {"bar": "missed, with an error in a change of 37% (45% among films), against a bar of 15% and 90% for predicting no change", "least_change_taken_as_resolved": "57%"}, "Tauc gap": {"bar": "missed, with an error in a change of 23%, against a bar of 9% and 39% for predicting no change", "least_change_taken_as_resolved": "26%"}, "mean bond length": {"bar": "missed, with an error in a change of 2.7% among films, against a bar of 2% and 22% for predicting no change", "least_change_taken_as_resolved": "4%"}, "mean coordination number": {"bar": "missed, with an error in a change of 13% (15% among films), against a bar of 10% and 69% for predicting no change", "least_change_taken_as_resolved": "17%"}}}, "density_g_per_cm3": {"mean": 9.105, "standard_error": 0.089, "cells": 6}, "youngs_modulus_gpa": {"mean": 150.711, "standard_error": 8.614, "cells": 6}, "refractive_index": {"mean": 2.074, "standard_error": 0.011, "cells": 4}, "static_dielectric_constant": {"mean": 19.106, "standard_error": 0.759, "cells": 4}, "tauc_gap_ev": {"mean": 5.505, "standard_error": 0.058, "cells": 4}, "mean_coordination": {"mean": 6.322, "standard_error": 0.076, "cells": 6}, "mean_bond_length_angstrom": {"mean": 2.091, "standard_error": 0.005, "cells": 6}, "formation_energy_ev_per_atom": {"mean": -3.689, "standard_error": 0.01, "cells": 6}, "reuss_lower_bound_on_youngs_modulus_gpa": 132.624, "neighbours": {"Al": {"O": {"number": 4.812, "median_distance_angstrom": 1.836}}, "Hf": {"O": {"number": 6.452, "median_distance_angstrom": 2.107}}, "O": {"Al": {"number": 0.194, "median_distance_angstrom": 1.836}, "Hf": {"number": 3.03, "median_distance_angstrom": 2.107}}}, "spectrum": {"note": "Near and below the gap it includes the defect states that so fast a quench leaves.", "photon_energy_ev": [4.5, 5.0, 5.5, 6.0, 6.5, 7.0, 7.5, 8.0, 8.5], "epsilon_2": [0.0, 0.0, 0.029, 0.353, 1.24, 2.63, 4.012, 4.818, 5.271]}, "notes_on_the_results": {"remarks": ["HSE06's highest filled and lowest empty levels at Γ, which may be a defect's, lie 5.45, 5.28, 5.33, 5.65 eV apart in the cells. It puts the six levels on each side of the gap 1.12 eV further apart, on average, than r²SCAN does.", "Tauc's line is fitted to the cells' mean r²SCAN spectrum of independent electrons, raised by that much, where α is 30,000 to 200,000 cm⁻¹. α first reaches 10,000 cm⁻¹ at 5.70 eV and 100,000 cm⁻¹ at 6.35 eV.", "The cells' own indices are 2.052, 2.097, 2.089, 2.056, and those cells' mean density is 9.196 g/cm³."]}, "run_times": ["melt and quench on the learned potential PET-MAD-S 1.6, 6 runs (98 to 101 atoms): 3,828 to 4,053 s each on 4 vCPUs (Intel Xeon).", "r²SCAN+rVV10 relaxation in VASP, 6 runs (98 to 101 atoms): 263 to 586 s each on 16 vCPUs (AMD EPYC, Intel Xeon).", "r²SCAN response to a field in VASP, 4 runs (98 to 101 atoms): 822 to 1,062 s each on 16 vCPUs (Intel Xeon).", "r²SCAN+rVV10 force constants in VASP, 4 runs (98 to 101 atoms): 561 to 976 s each on 16 vCPUs (AMD EPYC, Intel Xeon).", "r²SCAN+rVV10 elastic constants in VASP, 6 runs (98 to 101 atoms): 730 to 1,190 s each on 16 vCPUs (Intel Xeon).", "HSE06 levels in VASP, 4 runs (98 to 101 atoms): 156 to 300 s each on 16 vCPUs (AMD EPYC, Intel Xeon).", "r²SCAN optical spectrum in VASP, 4 runs (98 to 101 atoms): 431 to 806 s each on 16 vCPUs (AMD EPYC, Intel Xeon)."]}